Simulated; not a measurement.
{"formula": "La8PTe4S3", "space_group": "R-3m", "property": "plasma frequency and Fermi velocity", "method": {"name": "r²SCAN+rVV10", "program": "The DFT code and BoltzTraP2 26.3.1", "known_error": "In our tests on 28 metals, its plasma frequencies missed the measured ones by 13% in the median and were mostly too high, most of all in the magnets Fe and FeSn, at 1.7 and 2.6 times the measured."}, "notes": ["BoltzTraP2 interpolated the bands from 344 irreducible k-points. The sums over the Fermi surface are at 300 K, without spin–orbit coupling. The plasma frequency is Drude's, unscreened. All electrons are taken to have one mean free path λ, which isn't calculated. Correlations that make electrons heavier are left out."], "values": {"plasma_frequency_eV": 2.38, "rms_fermi_velocity_1e5_m_per_s": 4.35, "resistivity_times_mean_free_path_1e-16_ohm_m2": 40.5, "lowest_plasma_frequency_eV": 1.55, "highest_plasma_frequency_eV": 2.7, "resistivity_times_mean_free_path_along_best_axis_1e-16_ohm_m2": 32.2, "resistivity_times_mean_free_path_along_worst_axis_1e-16_ohm_m2": 83.3}, "structure": {"cell": {"a": 8.639, "c": 21.993}, "sites": [["La", "6c", 0, 0, 0.2628], ["La", "18h", 0.1657, 0.8343, 0.0707], ["P", "3a", 0, 0, 0], ["Te", "3b", 0, 0, 0.5], ["Te", "9d", 0.5, 0, 0.5], ["S", "9e", 0.5, 0, 0]], "relaxed_in": "r²SCAN+rVV10", "starting_structure": "a calculated one from the Alexandria database"}, "ground_state": {"method": "r²SCAN+rVV10", "program": "dft", "energy_above_hull_meV_per_atom": 0, "magnetic_order": "none"}, "notes_on_the_results": {"notes": ["The plasma frequency is 2.70 eV in the ab plane and 1.55 along c, with a root mean square of 2.38. On their own k-mesh, these sums have 0.34 states per eV and atom at the Fermi level.", "The resistivity times λ is 32.2 × 10⁻¹⁶ Ω m² in the ab plane and 83.3 along c, with a harmonic mean of 40.5."]}, "run_times": {"this_property": ["r²SCAN+rVV10 single point with band energies, 7 runs (16 atoms, 100 k-points): from 20 s (bands at 28 k-points) to 68 s (bands at 320 k-points) on 16 vCPUs (AMD EPYC), summing to 5.3 min.", "BoltzTraP2, band interpolation and Boltzmann transport, 4 runs (16 atoms, 7 bands): from 2 s (28 irreducible k-points) to 3 s (344 irreducible k-points) on 4 vCPUs (AMD EPYC), summing to 9 s.", "Together these used 85 vCPU-minutes."]}}